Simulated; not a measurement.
{"material": "amorphous La₀.₉Si₀.₁O₁.₅₅ on GaN", "family": "amorphous insulators on GaN and silicon carbide", "design": {"channel": "GaN", "host": "La", "guest": "Si", "share": 0.1, "nitrogen": 0}, "what": "one periodic stack of amorphous La₀.₉Si₀.₁O₁.₅₅ and GaN(0001), with two interfaces", "formula": "Ga120La34H18N120O68Si4", "method": "Quenched from the melt with the learned potential PET-MAD, and partly relaxed in r²SCAN with the channel's inner planes held. The barriers use this stack's line-up, HSE06 edges for the channel, and dielectric-dependent PBE0 edges for the vibrating glass. The channel is two mirrored halves, whose backs are capped with hydrogen and face each other across a gap.", "check_against_measurements": {"summary": "Barriers for holes were compared with 18 photoemission values from three groups, mostly of simple oxides on GaN. A change of insulator within one group's values was 0.63 eV off, against 1.03 eV for predicting no change, but among the metal oxides alone it was hardly better than predicting no change. Barriers for electrons failed the same check (1.6 eV off, no better than no change), and oxynitrides, the interface's own dipole and the other properties are unchecked.", "properties": {"barrier for holes": {"bar": "missed, with an error in a change of 0.63 eV, where 0.5 was allowed and predicting no change gives 1.03", "least_change_taken_as_resolved": "0.65 eV"}}, "failed": {"barrier for electrons": "an error in a change of 1.63 eV, against a bar of 0.50 and 1.60 for predicting no change"}}, "known_limit": "Against 12 measured cases on GaN and SiC, ten of this method's conduction edges were within about 0.8 eV, as often high as low. MgO's was about 3 eV too low, and that of an oxide of Al and Ti 1.5 eV too high. So a change in the barrier for electrons between insulators was no better than predicting none.", "caveats": ["By our own rule, a cell is partly crystallised if its cations' strongest Bragg peak is over half a perfect crystal's. Glassy ones have 0.15 to 0.4 of it, and some lie between.", "The hybrid's gaps of these glasses can miss those of real films by about 2 eV either way. Silica's is 9.9 eV against a measured 8.9 (Afanas'ev and Stesmans, 2000), and MgO's barriers on GaN are 2.3 eV for holes and 0.1 for electrons, against a measured 1.2 and 2.8 (Supardan and colleagues, 2019)."], "against_photoemission": "This very pair wasn't compared. In the check's La₂O₃ on GaN, the barrier for holes is 0.97 eV below one group's measured value. This design may miss by another amount.", "quench_ps": 13.8, "partly_crystallised": false, "strongest_bragg_peak_of_the_cations": 0.276, "barriers_ev": {"electrons": 1.984, "holes": 0.302}, "r2scan_gap_at_one_k_point_ev": 2.092, "largest_force_left_ev_angstrom": 0.057, "structure_from_learned_potential": {"lattice_angstrom": [[9.567, 5.524, 0.0], [-9.567, 5.524, 0.0], [0.0, 0.0, 47.519]], "sites_fractional": [["Ga", 0.9968, 0.4943, 0.5932], ["Ga", 0.1643, 0.8299, 0.5903], ["Ga", 0.9978, 0.9978, 0.5819], ["Ga", 0.1593, 0.3279, 0.5939], ["Ga", 0.3311, 0.6644, 0.5822], ["Ga", 0.3288, 0.1594, 0.5937], ["Ga", 0.4975, 0.4967, 0.5892], ["Ga", 0.6649, 0.8278, 0.5874], ["Ga", 0.4992, 0.0018, 0.591], ["Ga", 0.663, 0.3308, 0.5926], ["Ga", 0.8277, 0.6608, 0.5866], ["Ga", 0.829, 0.1641, 0.5934], ["N", 0.1622, 0.662, 0.5769], ["N", 0.3298, 0.9963, 0.5772], ["N", 0.1661, 0.1658, 0.5776], ["N", 0.3282, 0.4945, 0.5776], ["N", 0.4994, 0.8327, 0.5765], ["N", 0.4934, 0.3276, 0.578], ["N", 0.6615, 0.6614, 0.5744], ["N", 0.83, 0.9981, 0.5766], ["N", 0.6656, 0.1659, 0.5775], ["N", 0.8325, 0.4956, 0.5772], ["N", 0.9974, 0.8297, 0.576], ["N", 0.9962, 0.3287, 0.5783], ["Ga", 0.1634, 0.6654, 0.5351], ["Ga", 0.3334, 0.0005, 0.5362], ["Ga", 0.1699, 0.1695, 0.5356], ["Ga", 0.3325, 0.497, 0.5352], ["Ga", 0.5011, 0.8355, 0.5346], ["Ga", 0.4998, 0.3317, 0.5365], ["Ga", 0.6657, 0.6655, 0.5342], ["Ga", 0.8317, 0.0013, 0.5347], ["Ga", 0.6672, 0.1674, 0.5365], ["Ga", 0.833, 0.4974, 0.536], ["Ga", 0.0001, 0.8316, 0.5343], ["Ga", 0.9994, 0.3326, 0.537], ["N", 0.0, 0.5, 0.5223], ["N", 0.1667, 0.8333, 0.5223], ["N", 0.0, 0.0, 0.5223], ["N", 0.1667, 0.3333, 0.5223], ["N", 0.3333, 0.6667, 0.5223], ["N", 0.3333, 0.1667, 0.5223], ["N", 0.5, 0.5, 0.5223], ["N", 0.6667, 0.8333, 0.5223], ["N", 0.5, 0.0, 0.5223], ["N", 0.6667, 0.3333, 0.5223], ["N", 0.8333, 0.6667, 0.5223], ["N", 0.8333, 0.1667, 0.5223], ["Ga", 0.0, 0.5, 0.4811], ["Ga", 0.1667, 0.8333, 0.4811], ["Ga", 0.0, 0.0, 0.4811], ["Ga", 0.1667, 0.3333, 0.4811], ["Ga", 0.3333, 0.6667, 0.4811], ["Ga", 0.3333, 0.1667, 0.4811], ["Ga", 0.5, 0.5, 0.4811], ["Ga", 0.6667, 0.8333, 0.4811], ["Ga", 0.5, 0.0, 0.4811], ["Ga", 0.6667, 0.3333, 0.4811], ["Ga", 0.8333, 0.6667, 0.4811], ["Ga", 0.8333, 0.1667, 0.4811], ["N", 0.1667, 0.6667, 0.4677], ["N", 0.3333, 1.0, 0.4677], ["N", 0.1667, 0.1667, 0.4677], ["N", 0.3333, 0.5, 0.4677], ["N", 0.5, 0.8333, 0.4677], ["N", 0.5, 0.3333, 0.4677], ["N", 0.6667, 0.6667, 0.4677], ["N", 0.8333, 1.0, 0.4677], ["N", 0.6667, 0.1667, 0.4677], ["N", 0.8333, 0.5, 0.4677], ["N", 0.0, 0.8333, 0.4677], ["N", 1.0, 0.3333, 0.4677], ["Ga", 0.1667, 0.6667, 0.4265], ["Ga", 0.3333, 1.0, 0.4265], ["Ga", 0.1667, 0.1667, 0.4265], ["Ga", 0.3333, 0.5, 0.4265], ["Ga", 0.5, 0.8333, 0.4265], ["Ga", 0.5, 0.3333, 0.4265], ["Ga", 0.6667, 0.6667, 0.4265], ["Ga", 0.8333, 1.0, 0.4265], ["Ga", 0.6667, 0.1667, 0.4265], ["Ga", 0.8333, 0.5, 0.4265], ["Ga", 0.0, 0.8333, 0.4265], ["Ga", 1.0, 0.3333, 0.4265], ["N", 0.0, 0.5, 0.413], ["N", 0.1667, 0.8333, 0.413], ["N", 0.0, 0.0, 0.413], ["N", 0.1667, 0.3333, 0.413], ["N", 0.3333, 0.6667, 0.413], ["N", 0.3333, 0.1667, 0.413], ["N", 0.5, 0.5, 0.413], ["N", 0.6667, 0.8333, 0.413], ["N", 0.5, 0.0, 0.413], ["N", 0.6667, 0.3333, 0.413], ["N", 0.8333, 0.6667, 0.413], ["N", 0.8333, 0.1667, 0.413], ["Ga", 0.0, 0.5, 0.3718], ["Ga", 0.1667, 0.8333, 0.3718], ["Ga", 0.0, 0.0, 0.3718], ["Ga", 0.1667, 0.3333, 0.3718], ["Ga", 0.3333, 0.6667, 0.3718], ["Ga", 0.3333, 0.1667, 0.3718], ["Ga", 0.5, 0.5, 0.3718], ["Ga", 0.6667, 0.8333, 0.3718], ["Ga", 0.5, 0.0, 0.3718], ["Ga", 0.6667, 0.3333, 0.3718], ["Ga", 0.8333, 0.6667, 0.3718], ["Ga", 0.8333, 0.1667, 0.3718], ["N", 0.1667, 0.6667, 0.3584], ["N", 0.3333, 1.0, 0.3584], ["N", 0.1667, 0.1667, 0.3584], ["N", 0.3333, 0.5, 0.3584], ["N", 0.5, 0.8333, 0.3584], ["N", 0.5, 0.3333, 0.3584], ["N", 0.6667, 0.6667, 0.3584], ["N", 0.8333, 1.0, 0.3584], ["N", 0.6667, 0.1667, 0.3584], ["N", 0.8333, 0.5, 0.3584], ["N", 0.0, 0.8333, 0.3584], ["N", 1.0, 0.3333, 0.3584], ["H", 0.3333, 1.0, 0.3369], ["H", 0.1667, 0.1667, 0.3369], ["H", 0.3333, 0.5, 0.3369], ["H", 0.5, 0.8333, 0.3369], ["H", 0.6667, 0.6667, 0.3369], ["H", 0.6667, 0.1667, 0.3369], ["H", 0.8333, 0.5, 0.3369], ["H", 0.0, 0.8333, 0.3369], ["H", 1.0, 0.3333, 0.3369], ["Ga", 0.0028, 0.4997, 0.0094], ["Ga", 0.1615, 0.83, 0.9979], ["Ga", 0.0074, 0.0062, 0.9999], ["Ga", 0.1738, 0.3336, 0.0018], ["Ga", 0.3355, 0.6677, 0.9986], ["Ga", 0.3389, 0.1628, 0.9978], ["Ga", 0.5042, 0.5041, 0.9985], ["Ga", 0.6766, 0.8404, 0.9965], ["Ga", 0.5056, 0.001, 0.9991], ["Ga", 0.6675, 0.3301, 0.009], ["Ga", 0.8308, 0.6609, 0.9996], ["Ga", 0.8419, 0.1816, 0.998], ["N", 0.1695, 0.6687, 0.0136], ["N", 0.3337, 0.9946, 0.0122], ["N", 0.1771, 0.1686, 0.014], ["N", 0.3388, 0.5039, 0.0133], ["N", 0.5049, 0.8334, 0.0118], ["N", 0.5019, 0.3347, 0.0131], ["N", 0.6697, 0.6707, 0.0126], ["N", 0.8389, 0.0104, 0.0115], ["N", 0.6701, 0.1651, 0.0147], ["N", 0.8347, 0.4981, 0.0155], ["N", 0.9972, 0.8304, 0.013], ["N", 0.0067, 0.3353, 0.0154], ["Ga", 0.1704, 0.6703, 0.0554], ["Ga", 0.3334, 0.9995, 0.0537], ["Ga", 0.168, 0.1662, 0.0547], ["Ga", 0.3345, 0.5012, 0.0544], ["Ga", 0.5015, 0.8331, 0.0535], ["Ga", 0.4969, 0.3334, 0.0552], ["Ga", 0.6667, 0.668, 0.0538], ["Ga", 0.8337, 0.0006, 0.0534], ["Ga", 0.667, 0.1635, 0.0558], ["Ga", 0.8334, 0.5019, 0.0572], ["Ga", 0.0, 0.8333, 0.0541], ["Ga", 0.0004, 0.3306, 0.0562], ["N", 0.0, 0.5, 0.0681], ["N", 0.1667, 0.8333, 0.0681], ["N", 0.0, 0.0, 0.0681], ["N", 0.1667, 0.3333, 0.0681], ["N", 0.3333, 0.6667, 0.0681], ["N", 0.3333, 0.1667, 0.0681], ["N", 0.5, 0.5, 0.0681], ["N", 0.6667, 0.8333, 0.0681], ["N", 0.5, 0.0, 0.0681], ["N", 0.6667, 0.3333, 0.0681], ["N", 0.8333, 0.6667, 0.0681], ["N", 0.8333, 0.1667, 0.0681], ["Ga", 0.0, 0.5, 0.1093], ["Ga", 0.1667, 0.8333, 0.1093], ["Ga", 0.0, 0.0, 0.1093], ["Ga", 0.1667, 0.3333, 0.1093], ["Ga", 0.3333, 0.6667, 0.1093], ["Ga", 0.3333, 0.1667, 0.1093], ["Ga", 0.5, 0.5, 0.1093], ["Ga", 0.6667, 0.8333, 0.1093], ["Ga", 0.5, 0.0, 0.1093], ["Ga", 0.6667, 0.3333, 0.1093], ["Ga", 0.8333, 0.6667, 0.1093], ["Ga", 0.8333, 0.1667, 0.1093], ["N", 0.1667, 0.6667, 0.1228], ["N", 0.3333, 1.0, 0.1228], ["N", 0.1667, 0.1667, 0.1228], ["N", 0.3333, 0.5, 0.1228], ["N", 0.5, 0.8333, 0.1228], ["N", 0.5, 0.3333, 0.1228], ["N", 0.6667, 0.6667, 0.1228], ["N", 0.8333, 1.0, 0.1228], ["N", 0.6667, 0.1667, 0.1228], ["N", 0.8333, 0.5, 0.1228], ["N", 0.0, 0.8333, 0.1228], ["N", 1.0, 0.3333, 0.1228], ["Ga", 0.1667, 0.6667, 0.164], ["Ga", 0.3333, 1.0, 0.164], ["Ga", 0.1667, 0.1667, 0.164], ["Ga", 0.3333, 0.5, 0.164], ["Ga", 0.5, 0.8333, 0.164], ["Ga", 0.5, 0.3333, 0.164], ["Ga", 0.6667, 0.6667, 0.164], ["Ga", 0.8333, 1.0, 0.164], ["Ga", 0.6667, 0.1667, 0.164], ["Ga", 0.8333, 0.5, 0.164], ["Ga", 0.0, 0.8333, 0.164], ["Ga", 1.0, 0.3333, 0.164], ["N", 0.0, 0.5, 0.1774], ["N", 0.1667, 0.8333, 0.1774], ["N", 0.0, 0.0, 0.1774], ["N", 0.1667, 0.3333, 0.1774], ["N", 0.3333, 0.6667, 0.1774], ["N", 0.3333, 0.1667, 0.1774], ["N", 0.5, 0.5, 0.1774], ["N", 0.6667, 0.8333, 0.1774], ["N", 0.5, 0.0, 0.1774], ["N", 0.6667, 0.3333, 0.1774], ["N", 0.8333, 0.6667, 0.1774], ["N", 0.8333, 0.1667, 0.1774], ["Ga", 0.0, 0.5, 0.2186], ["Ga", 0.1667, 0.8333, 0.2186], ["Ga", 0.0, 0.0, 0.2186], ["Ga", 0.1667, 0.3333, 0.2186], ["Ga", 0.3333, 0.6667, 0.2186], ["Ga", 0.3333, 0.1667, 0.2186], ["Ga", 0.5, 0.5, 0.2186], ["Ga", 0.6667, 0.8333, 0.2186], ["Ga", 0.5, 0.0, 0.2186], ["Ga", 0.6667, 0.3333, 0.2186], ["Ga", 0.8333, 0.6667, 0.2186], ["Ga", 0.8333, 0.1667, 0.2186], ["N", 0.1667, 0.6667, 0.2321], ["N", 0.3333, 1.0, 0.2321], ["N", 0.1667, 0.1667, 0.2321], ["N", 0.3333, 0.5, 0.2321], ["N", 0.5, 0.8333, 0.2321], ["N", 0.5, 0.3333, 0.2321], ["N", 0.6667, 0.6667, 0.2321], ["N", 0.8333, 1.0, 0.2321], ["N", 0.6667, 0.1667, 0.2321], ["N", 0.8333, 0.5, 0.2321], ["N", 0.0, 0.8333, 0.2321], ["N", 1.0, 0.3333, 0.2321], ["H", 0.3333, 1.0, 0.2536], ["H", 0.1667, 0.1667, 0.2536], ["H", 0.3333, 0.5, 0.2536], ["H", 0.5, 0.8333, 0.2536], ["H", 0.6667, 0.6667, 0.2536], ["H", 0.6667, 0.1667, 0.2536], ["H", 0.8333, 0.5, 0.2536], ["H", 0.0, 0.8333, 0.2536], ["H", 1.0, 0.3333, 0.2536], ["O", 0.6676, 0.1152, 0.6963], ["O", 0.6942, 0.4554, 0.8458], ["O", 0.6559, 0.3366, 0.6306], ["La", 0.6409, 0.9459, 0.6601], ["O", 0.8535, 0.1164, 0.8693], ["O", 0.3657, 0.1092, 0.6923], ["O", 0.9749, 0.8034, 0.7574], ["O", 0.8178, 0.6109, 0.9626], ["O", 0.8017, 0.6648, 0.625], ["O", 0.2784, 0.3353, 0.6845], ["La", 0.548, 0.2122, 0.7269], ["La", 0.9626, 0.6709, 0.6586], ["O", 0.7512, 0.9053, 0.7473], ["O", 0.2666, 0.5699, 0.8243], ["La", 0.8877, 0.4693, 0.874], ["O", 0.959, 0.1259, 0.9176], ["La", 0.7421, 0.6806, 0.8621], ["La", 0.3944, 0.7726, 0.7258], ["O", 0.0204, 0.3298, 0.7513], ["O", 0.21, 0.6457, 0.7741], ["O", 0.3144, 0.1384, 0.6319], ["O", 0.1394, 0.8082, 0.6281], ["La", 0.8776, 0.9123, 0.7879], ["O", 0.362, 0.9844, 0.875], ["La", 0.0366, 0.546, 0.7344], ["La", 0.1824, 0.4819, 0.6681], ["O", 0.106, 0.9736, 0.8109], ["O", 0.4439, 0.3219, 0.9022], ["O", 0.3147, 0.6595, 0.9596], ["La", 0.2196, 0.2065, 0.9327], ["O", 0.1559, 0.3283, 0.9639], ["O", 0.29, 0.4626, 0.9163], ["La", 0.5494, 0.0114, 0.7886], ["O", 0.6991, 0.2795, 0.9015], ["O", 0.3856, 0.3397, 0.8382], ["La", 0.8476, 0.1329, 0.7258], ["O", 0.6373, 0.0144, 0.8375], ["O", 0.994, 0.7115, 0.8499], ["La", 0.2287, 0.327, 0.7339], ["O", 0.9762, 0.516, 0.688], ["La", 0.103, 0.4635, 0.9382], ["O", 0.3119, 0.8263, 0.8157], ["La", 0.0519, 0.3694, 0.7976], ["O", 0.9043, 0.9122, 0.8818], ["La", 0.2801, 0.4262, 0.8701], ["Si", 0.8018, 0.1333, 0.8382], ["La", 0.14, 0.9478, 0.8638], ["O", 0.1198, 0.1659, 0.8732], ["O", 0.5042, 0.1665, 0.8128], ["La", 0.3184, 0.9429, 0.6596], ["O", 0.0397, 0.0138, 0.9626], ["O", 0.2502, 0.3603, 0.7852], ["La", 0.7236, 0.0791, 0.9304], ["O", 0.9946, 0.2747, 0.6853], ["O", 0.1929, 0.7672, 0.7157], ["La", 0.3376, 0.944, 0.933], ["O", 0.8152, 0.1375, 0.6313], ["O", 0.7463, 0.7177, 0.8123], ["O", 0.6863, 0.6685, 0.6725], ["O", 0.6521, 0.3709, 0.6915], ["La", 0.3152, 0.192, 0.7973], ["La", 0.941, 0.8194, 0.9365], ["La", 0.8012, 0.3098, 0.6632], ["O", 0.0373, 0.8795, 0.6843], ["Si", 0.3146, 0.694, 0.8007], ["O", 0.507, 0.6469, 0.8655], ["O", 0.6676, 0.802, 0.626], ["O", 0.8844, 0.1117, 0.812], ["O", 0.5377, 0.025, 0.9611], ["La", 0.4697, 0.3306, 0.6618], ["O", 0.1536, 0.9669, 0.9121], ["La", 0.4922, 0.6682, 0.9326], ["O", 0.4147, 0.7964, 0.678], ["La", 0.6349, 0.4098, 0.9348], ["O", 0.1425, 0.8036, 0.9595], ["O", 0.2389, 0.5386, 0.7172], ["La", 0.4496, 0.8383, 0.8626], ["O", 0.0549, 0.0939, 0.7231], ["Si", 0.9617, 0.0801, 0.8856], ["O", 0.8356, 0.2939, 0.8347], ["O", 0.5212, 0.5295, 0.6283], ["La", 0.0611, 0.7425, 0.8013], ["La", 0.7113, 0.3817, 0.7991], ["O", 0.7026, 0.2082, 0.7628], ["O", 0.1638, 0.3229, 0.6317], ["La", 0.1866, 0.9668, 0.7287], ["La", 0.4941, 0.5467, 0.8074], ["O", 0.3694, 0.1621, 0.9595], ["O", 0.4953, 0.9859, 0.6289], ["O", 0.9432, 0.5118, 0.7866], ["O", 0.002, 0.4986, 0.6316], ["O", 0.5056, 0.8723, 0.9086], ["O", 0.7875, 0.5913, 0.9032], ["O", 0.8309, 0.9731, 0.6866], ["O", 0.4729, 0.7472, 0.7898], ["La", 0.8328, 0.8097, 0.7128], ["La", 0.0667, 0.1258, 0.6685], ["O", 0.5479, 0.421, 0.7796], ["O", 0.8518, 0.2573, 0.9625], ["O", 0.0838, 0.4764, 0.8893], ["O", 0.4146, 0.9722, 0.749], ["Si", 0.6667, 0.6649, 0.6391], ["La", 0.5139, 0.2411, 0.8655], ["O", 0.6925, 0.8499, 0.9572], ["O", 0.5095, 0.4992, 0.96], ["O", 0.3306, 0.1867, 0.7489]]}, "structure_after_r2scan": {"lattice_angstrom": [[9.567, 5.524, 0.0], [-9.567, 5.524, 0.0], [0.0, 0.0, 47.519]], "sites_fractional": [["Ga", 0.995, 0.4961, 0.5952], ["Ga", 0.1655, 0.8323, 0.5914], ["Ga", 0.9984, 0.9996, 0.583], ["Ga", 0.1601, 0.3321, 0.5941], ["Ga", 0.3315, 0.6666, 0.5833], ["Ga", 0.3281, 0.1615, 0.593], ["Ga", 0.4985, 0.4998, 0.5892], ["Ga", 0.6659, 0.8303, 0.5875], ["Ga", 0.4987, 0.0042, 0.5909], ["Ga", 0.6603, 0.3317, 0.5927], ["Ga", 0.8281, 0.6624, 0.5883], ["Ga", 0.83, 0.1659, 0.5945], ["N", 0.1618, 0.6631, 0.5776], ["N", 0.3293, 0.9978, 0.5769], ["N", 0.165, 0.1684, 0.5774], ["N", 0.3295, 0.4975, 0.5772], ["N", 0.4997, 0.8346, 0.5765], ["N", 0.4925, 0.3303, 0.5774], ["N", 0.6636, 0.6639, 0.5746], ["N", 0.831, 0.0005, 0.5766], ["N", 0.6668, 0.168, 0.5776], ["N", 0.8319, 0.4976, 0.5778], ["N", 0.9975, 0.831, 0.5766], ["N", 0.9957, 0.332, 0.5787], ["Ga", 0.1631, 0.6653, 0.5359], ["Ga", 0.3331, 0.0004, 0.5364], ["Ga", 0.1694, 0.1696, 0.5359], ["Ga", 0.3325, 0.4975, 0.5355], ["Ga", 0.5009, 0.8355, 0.535], ["Ga", 0.4996, 0.3322, 0.5366], ["Ga", 0.6662, 0.6657, 0.5346], ["Ga", 0.8322, 0.0018, 0.5352], ["Ga", 0.6676, 0.1678, 0.5369], ["Ga", 0.8331, 0.4979, 0.5368], ["Ga", 0.9999, 0.8316, 0.5351], ["Ga", 0.9989, 0.3332, 0.5377], ["N", 0.0, 0.5, 0.5223], ["N", 0.1667, 0.8333, 0.5223], ["N", 0.0, 0.0, 0.5223], ["N", 0.1667, 0.3333, 0.5223], ["N", 0.3333, 0.6667, 0.5223], ["N", 0.3333, 0.1667, 0.5223], ["N", 0.5, 0.5, 0.5223], ["N", 0.6667, 0.8333, 0.5223], ["N", 0.5, 0.0, 0.5223], ["N", 0.6667, 0.3333, 0.5223], ["N", 0.8333, 0.6667, 0.5223], ["N", 0.8333, 0.1667, 0.5223], ["Ga", 0.0, 0.5, 0.4811], ["Ga", 0.1667, 0.8333, 0.4811], ["Ga", 0.0, 0.0, 0.4811], ["Ga", 0.1667, 0.3333, 0.4811], ["Ga", 0.3333, 0.6667, 0.4811], ["Ga", 0.3333, 0.1667, 0.4811], ["Ga", 0.5, 0.5, 0.4811], ["Ga", 0.6667, 0.8333, 0.4811], ["Ga", 0.5, 0.0, 0.4811], ["Ga", 0.6667, 0.3333, 0.4811], ["Ga", 0.8333, 0.6667, 0.4811], ["Ga", 0.8333, 0.1667, 0.4811], ["N", 0.1667, 0.6667, 0.4677], ["N", 0.3333, 1.0, 0.4677], ["N", 0.1667, 0.1667, 0.4677], ["N", 0.3333, 0.5, 0.4677], ["N", 0.5, 0.8333, 0.4677], ["N", 0.5, 0.3333, 0.4677], ["N", 0.6667, 0.6667, 0.4677], ["N", 0.8333, 1.0, 0.4677], ["N", 0.6667, 0.1667, 0.4677], ["N", 0.8333, 0.5, 0.4677], ["N", 0.0, 0.8333, 0.4677], ["N", 1.0, 0.3333, 0.4677], ["Ga", 0.1667, 0.6667, 0.4265], ["Ga", 0.3333, 1.0, 0.4265], ["Ga", 0.1667, 0.1667, 0.4265], ["Ga", 0.3333, 0.5, 0.4265], ["Ga", 0.5, 0.8333, 0.4265], ["Ga", 0.5, 0.3333, 0.4265], ["Ga", 0.6667, 0.6667, 0.4265], ["Ga", 0.8333, 1.0, 0.4265], ["Ga", 0.6667, 0.1667, 0.4265], ["Ga", 0.8333, 0.5, 0.4265], ["Ga", 0.0, 0.8333, 0.4265], ["Ga", 1.0, 0.3333, 0.4265], ["N", 0.0, 0.5, 0.413], ["N", 0.1667, 0.8333, 0.413], ["N", 0.0, 0.0, 0.413], ["N", 0.1667, 0.3333, 0.413], ["N", 0.3333, 0.6667, 0.413], ["N", 0.3333, 0.1667, 0.413], ["N", 0.5, 0.5, 0.413], ["N", 0.6667, 0.8333, 0.413], ["N", 0.5, 0.0, 0.413], ["N", 0.6667, 0.3333, 0.413], ["N", 0.8333, 0.6667, 0.413], ["N", 0.8333, 0.1667, 0.413], ["Ga", 0.0, 0.5, 0.3718], ["Ga", 0.1667, 0.8333, 0.3718], ["Ga", 0.0, 0.0, 0.3718], ["Ga", 0.1667, 0.3333, 0.3718], ["Ga", 0.3333, 0.6667, 0.3718], ["Ga", 0.3333, 0.1667, 0.3718], ["Ga", 0.5, 0.5, 0.3718], ["Ga", 0.6667, 0.8333, 0.3718], ["Ga", 0.5, 0.0, 0.3718], ["Ga", 0.6667, 0.3333, 0.3718], ["Ga", 0.8333, 0.6667, 0.3718], ["Ga", 0.8333, 0.1667, 0.3718], ["N", 0.1667, 0.6667, 0.3584], ["N", 0.3333, 1.0, 0.3584], ["N", 0.1667, 0.1667, 0.3584], ["N", 0.3333, 0.5, 0.3584], ["N", 0.5, 0.8333, 0.3584], ["N", 0.5, 0.3333, 0.3584], ["N", 0.6667, 0.6667, 0.3584], ["N", 0.8333, 1.0, 0.3584], ["N", 0.6667, 0.1667, 0.3584], ["N", 0.8333, 0.5, 0.3584], ["N", 0.0, 0.8333, 0.3584], ["N", 1.0, 0.3333, 0.3584], ["H", 0.3333, 1.0, 0.3369], ["H", 0.1667, 0.1667, 0.3369], ["H", 0.3333, 0.5, 0.3369], ["H", 0.5, 0.8333, 0.3369], ["H", 0.6667, 0.6667, 0.3369], ["H", 0.6667, 0.1667, 0.3369], ["H", 0.8333, 0.5, 0.3369], ["H", 0.0, 0.8333, 0.3369], ["H", 1.0, 0.3333, 0.3369], ["Ga", 0.0003, 0.4984, 0.0082], ["Ga", 0.1604, 0.8299, 0.9973], ["Ga", 0.0069, 0.0076, 0.9998], ["Ga", 0.1719, 0.3348, 0.0013], ["Ga", 0.3367, 0.6699, 0.9982], ["Ga", 0.3377, 0.1644, 0.9974], ["Ga", 0.5035, 0.5064, 0.998], ["Ga", 0.6762, 0.8406, 0.996], ["Ga", 0.505, 0.0024, 0.9988], ["Ga", 0.6689, 0.3305, 0.0075], ["Ga", 0.8305, 0.6624, 0.9995], ["Ga", 0.8405, 0.1833, 0.9981], ["N", 0.1681, 0.6679, 0.0132], ["N", 0.3327, 0.9958, 0.012], ["N", 0.1768, 0.1706, 0.014], ["N", 0.338, 0.5049, 0.0133], ["N", 0.5054, 0.8351, 0.0119], ["N", 0.503, 0.3361, 0.0126], ["N", 0.6693, 0.6717, 0.0129], ["N", 0.8381, 0.0113, 0.0115], ["N", 0.6689, 0.1655, 0.015], ["N", 0.8342, 0.4992, 0.0155], ["N", 0.9974, 0.8318, 0.0131], ["N", 0.0056, 0.3355, 0.0157], ["Ga", 0.1699, 0.6698, 0.0548], ["Ga", 0.3331, 0.9995, 0.0533], ["Ga", 0.1681, 0.1666, 0.0544], ["Ga", 0.3343, 0.5013, 0.054], ["Ga", 0.5017, 0.8335, 0.0532], ["Ga", 0.4974, 0.3337, 0.0545], ["Ga", 0.6666, 0.6682, 0.0536], ["Ga", 0.8333, 0.0008, 0.0531], ["Ga", 0.6667, 0.164, 0.0556], ["Ga", 0.8332, 0.5017, 0.0567], ["Ga", 0.0, 0.8335, 0.0538], ["Ga", 0.0004, 0.3311, 0.056], ["N", 0.0, 0.5, 0.0681], ["N", 0.1667, 0.8333, 0.0681], ["N", 0.0, 0.0, 0.0681], ["N", 0.1667, 0.3333, 0.0681], ["N", 0.3333, 0.6667, 0.0681], ["N", 0.3333, 0.1667, 0.0681], ["N", 0.5, 0.5, 0.0681], ["N", 0.6667, 0.8333, 0.0681], ["N", 0.5, 0.0, 0.0681], ["N", 0.6667, 0.3333, 0.0681], ["N", 0.8333, 0.6667, 0.0681], ["N", 0.8333, 0.1667, 0.0681], ["Ga", 0.0, 0.5, 0.1093], ["Ga", 0.1667, 0.8333, 0.1093], ["Ga", 0.0, 0.0, 0.1093], ["Ga", 0.1667, 0.3333, 0.1093], ["Ga", 0.3333, 0.6667, 0.1093], ["Ga", 0.3333, 0.1667, 0.1093], ["Ga", 0.5, 0.5, 0.1093], ["Ga", 0.6667, 0.8333, 0.1093], ["Ga", 0.5, 0.0, 0.1093], ["Ga", 0.6667, 0.3333, 0.1093], ["Ga", 0.8333, 0.6667, 0.1093], ["Ga", 0.8333, 0.1667, 0.1093], ["N", 0.1667, 0.6667, 0.1228], ["N", 0.3333, 1.0, 0.1228], ["N", 0.1667, 0.1667, 0.1228], ["N", 0.3333, 0.5, 0.1228], ["N", 0.5, 0.8333, 0.1228], ["N", 0.5, 0.3333, 0.1228], ["N", 0.6667, 0.6667, 0.1228], ["N", 0.8333, 1.0, 0.1228], ["N", 0.6667, 0.1667, 0.1228], ["N", 0.8333, 0.5, 0.1228], ["N", 0.0, 0.8333, 0.1228], ["N", 1.0, 0.3333, 0.1228], ["Ga", 0.1667, 0.6667, 0.164], ["Ga", 0.3333, 1.0, 0.164], ["Ga", 0.1667, 0.1667, 0.164], ["Ga", 0.3333, 0.5, 0.164], ["Ga", 0.5, 0.8333, 0.164], ["Ga", 0.5, 0.3333, 0.164], ["Ga", 0.6667, 0.6667, 0.164], ["Ga", 0.8333, 1.0, 0.164], ["Ga", 0.6667, 0.1667, 0.164], ["Ga", 0.8333, 0.5, 0.164], ["Ga", 0.0, 0.8333, 0.164], ["Ga", 1.0, 0.3333, 0.164], ["N", 0.0, 0.5, 0.1774], ["N", 0.1667, 0.8333, 0.1774], ["N", 0.0, 0.0, 0.1774], ["N", 0.1667, 0.3333, 0.1774], ["N", 0.3333, 0.6667, 0.1774], ["N", 0.3333, 0.1667, 0.1774], ["N", 0.5, 0.5, 0.1774], ["N", 0.6667, 0.8333, 0.1774], ["N", 0.5, 0.0, 0.1774], ["N", 0.6667, 0.3333, 0.1774], ["N", 0.8333, 0.6667, 0.1774], ["N", 0.8333, 0.1667, 0.1774], ["Ga", 0.0, 0.5, 0.2186], ["Ga", 0.1667, 0.8333, 0.2186], ["Ga", 0.0, 0.0, 0.2186], ["Ga", 0.1667, 0.3333, 0.2186], ["Ga", 0.3333, 0.6667, 0.2186], ["Ga", 0.3333, 0.1667, 0.2186], ["Ga", 0.5, 0.5, 0.2186], ["Ga", 0.6667, 0.8333, 0.2186], ["Ga", 0.5, 0.0, 0.2186], ["Ga", 0.6667, 0.3333, 0.2186], ["Ga", 0.8333, 0.6667, 0.2186], ["Ga", 0.8333, 0.1667, 0.2186], ["N", 0.1667, 0.6667, 0.2321], ["N", 0.3333, 1.0, 0.2321], ["N", 0.1667, 0.1667, 0.2321], ["N", 0.3333, 0.5, 0.2321], ["N", 0.5, 0.8333, 0.2321], ["N", 0.5, 0.3333, 0.2321], ["N", 0.6667, 0.6667, 0.2321], ["N", 0.8333, 1.0, 0.2321], ["N", 0.6667, 0.1667, 0.2321], ["N", 0.8333, 0.5, 0.2321], ["N", 0.0, 0.8333, 0.2321], ["N", 1.0, 0.3333, 0.2321], ["H", 0.3333, 1.0, 0.2536], ["H", 0.1667, 0.1667, 0.2536], ["H", 0.3333, 0.5, 0.2536], ["H", 0.5, 0.8333, 0.2536], ["H", 0.6667, 0.6667, 0.2536], ["H", 0.6667, 0.1667, 0.2536], ["H", 0.8333, 0.5, 0.2536], ["H", 0.0, 0.8333, 0.2536], ["H", 1.0, 0.3333, 0.2536], ["O", 0.6323, 0.1119, 0.6954], ["O", 0.6911, 0.463, 0.8463], ["O", 0.6383, 0.3335, 0.63], ["La", 0.6272, 0.9451, 0.6599], ["O", 0.8545, 0.1365, 0.8688], ["O", 0.3363, 0.1196, 0.692], ["O", 0.9558, 0.814, 0.7567], ["O", 0.8178, 0.6138, 0.9627], ["O", 0.8022, 0.6682, 0.6267], ["O", 0.2594, 0.3503, 0.6851], ["La", 0.5196, 0.2256, 0.7276], ["La", 0.969, 0.6949, 0.6627], ["O", 0.7296, 0.9192, 0.7493], ["O", 0.2667, 0.5881, 0.8251], ["La", 0.8833, 0.4816, 0.874], ["O", 0.9453, 0.1182, 0.9173], ["La", 0.7269, 0.6845, 0.8615], ["La", 0.3754, 0.7893, 0.7234], ["O", 0.9998, 0.3428, 0.7517], ["O", 0.189, 0.6566, 0.7764], ["O", 0.3048, 0.1387, 0.6307], ["O", 0.1428, 0.8144, 0.629], ["La", 0.8627, 0.9268, 0.7888], ["O", 0.3607, 0.9961, 0.8761], ["La", 0.0187, 0.5566, 0.7348], ["La", 0.1774, 0.4982, 0.6683], ["O", 0.0913, 0.9825, 0.8111], ["O", 0.4379, 0.3274, 0.9025], ["O", 0.322, 0.6711, 0.9595], ["La", 0.2109, 0.2122, 0.9318], ["O", 0.1467, 0.3305, 0.964], ["O", 0.2834, 0.4662, 0.9166], ["La", 0.526, 0.0199, 0.788], ["O", 0.6946, 0.2864, 0.9021], ["O", 0.3899, 0.3728, 0.8367], ["La", 0.8193, 0.1439, 0.7272], ["O", 0.6446, 0.0271, 0.8341], ["O", 0.982, 0.7177, 0.8494], ["La", 0.2033, 0.3338, 0.734], ["O", 0.9203, 0.518, 0.692], ["La", 0.1109, 0.4845, 0.9386], ["O", 0.3021, 0.8417, 0.817], ["La", 0.0433, 0.3923, 0.7976], ["O", 0.8957, 0.9206, 0.8787], ["La", 0.2767, 0.4453, 0.8698], ["Si", 0.8063, 0.1509, 0.837], ["La", 0.132, 0.9505, 0.8637], ["O", 0.118, 0.1759, 0.8743], ["O", 0.4839, 0.1758, 0.8133], ["La", 0.3183, 0.9581, 0.6603], ["O", 0.0384, 0.0165, 0.9628], ["O", 0.2401, 0.3788, 0.7845], ["La", 0.7226, 0.1018, 0.929], ["O", 0.9774, 0.2943, 0.6867], ["O", 0.1725, 0.782, 0.7066], ["La", 0.3348, 0.9539, 0.9324], ["O", 0.8215, 0.1387, 0.6323], ["O", 0.7264, 0.7263, 0.8124], ["O", 0.6771, 0.6811, 0.6731], ["O", 0.6136, 0.3683, 0.6902], ["La", 0.2945, 0.2031, 0.798], ["La", 0.9321, 0.824, 0.9362], ["La", 0.7765, 0.317, 0.6644], ["O", 0.0084, 0.8996, 0.684], ["Si", 0.3032, 0.7101, 0.8016], ["O", 0.4992, 0.666, 0.8739], ["O", 0.6713, 0.81, 0.6258], ["O", 0.9027, 0.1385, 0.8124], ["O", 0.5367, 0.0342, 0.9613], ["La", 0.439, 0.3337, 0.6609], ["O", 0.1435, 0.9677, 0.9118], ["La", 0.4964, 0.6802, 0.9301], ["O", 0.3988, 0.7853, 0.6755], ["La", 0.6287, 0.4172, 0.9346], ["O", 0.1411, 0.8036, 0.9591], ["O", 0.2221, 0.5548, 0.7181], ["La", 0.4564, 0.8595, 0.863], ["O", 0.0275, 0.102, 0.7248], ["Si", 0.9556, 0.0875, 0.8846], ["O", 0.8339, 0.3097, 0.8338], ["O", 0.5209, 0.5382, 0.6279], ["La", 0.0447, 0.7528, 0.8006], ["La", 0.6942, 0.3916, 0.7985], ["O", 0.678, 0.2151, 0.7621], ["O", 0.1698, 0.3391, 0.6317], ["La", 0.1626, 0.9768, 0.7277], ["La", 0.4798, 0.5587, 0.8017], ["O", 0.3649, 0.1688, 0.9591], ["O", 0.4912, 0.9919, 0.6284], ["O", 0.9213, 0.5235, 0.7844], ["O", 0.9939, 0.5026, 0.6335], ["O", 0.511, 0.8951, 0.9092], ["O", 0.7774, 0.602, 0.9033], ["O", 0.8067, 0.9873, 0.6893], ["O", 0.4563, 0.7622, 0.7878], ["La", 0.809, 0.8207, 0.7147], ["La", 0.0352, 0.1352, 0.6694], ["O", 0.5383, 0.431, 0.7749], ["O", 0.8445, 0.2703, 0.9642], ["O", 0.0843, 0.5031, 0.8912], ["O", 0.3842, 0.9761, 0.7483], ["Si", 0.6661, 0.6717, 0.6397], ["La", 0.5054, 0.2525, 0.8652], ["O", 0.6946, 0.8459, 0.9573], ["O", 0.5059, 0.5075, 0.9598], ["O", 0.3034, 0.1925, 0.7498]]}, "definitions": "The barrier for holes is the channel's valence edge less the insulator's, and that for electrons is the insulator's conduction edge less the channel's. By our own rule, the glass's valence edge passes over one filled level for every 20 anions, which in oxides usually puts it 0.2 to 0.7 eV under the highest, and with nitrogen can put it further. Its conduction edge passes over up to as many empty levels that are spread over fewer than ten atoms.", "run_times": ["r²SCAN and HSE06 on the channel's crystal (4 atoms): 11 s on 16 vCPUs (Intel Xeon).", "melt, quench and vibrations of the glass with PET-MAD, 6 runs (97 atoms): 786 to 857 s each on 4 vCPUs (Intel Xeon).", "r²SCAN relaxation of the glass in the DFT code, 6 runs (97 atoms): 129 to 767 s each on 16 vCPUs (AMD EPYC, Intel Xeon).", "levels of the glass in the DFT code, once with HSE06 and twice with dielectric-dependent PBE0, 6 runs (97 atoms): 252 to 488 s each on 16 vCPUs (AMD EPYC, Intel Xeon).", "melt and quench of the insulator on the channel with PET-MAD, 10 runs (274 atoms): 619 to 1,466 s each on 16 vCPUs (AMD EPYC, Intel Xeon).", "r²SCAN relaxation of the stack in the DFT code, 10 runs (364 atoms): 584 to 950 s each on 16 vCPUs (AMD EPYC, Intel Xeon)."]}